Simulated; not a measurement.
{"series": "Ni(PF3)* → Ni* + PF3*, on the clean faces of conductors", "what_changes": "the face", "about": "These values are gathered from the members' own records, and the series may have further members that aren't given here. A pair of members is compared in the methods that have both. The methods disagree on it if two put it in opposite orders, each by more than any stated margin, and it's otherwise too close to tell if one is within that margin. Signs are counted likewise. A percentage is null where the mean size is within the margin. Agreement between methods doesn't show that they're right.", "quantities": [{"quantity": "the reaction's energy, in eV", "methods_and_checks": ["Plane-wave PAW DFT. rev-vdW-DF2 made the structures and vibrations, from starts that learned potentials proposed, and r²SCAN+rVV10, optB88-vdW and RPBE are single points on those structures. optB88-vdW is close kin to rev-vdW-DF2, so their agreement shows little, and RPBE has no dispersion, so it binds large fragments too weakly. A star marks what is adsorbed. Each fragment is alone in its cell on a clean face, where a film that grows is crowded and rough. Energies are electronic, with no zero-point energy unless they say so. Against 9 binding energies of H, O and small molecules on Ru, Rh and Ir, derived from measurements, the mean absolute error was 0.33 eV (29% of the mean size) in rev-vdW-DF2, 0.49 (43%) in r²SCAN+rVV10, 0.33 (29%) in optB88-vdW and 0.29 (25%) in RPBE. In rev-vdW-DF2, all of them were too strong. RPBE's error is mostly that of NH₃ and two alkanes, which it binds too weakly or not at all. In rev-vdW-DF2, 7 differences between them of over 0.2 eV (0.61 on average) were 25% off, and 100% had the right sign. So rev-vdW-DF2 missed our pass mark (0.2 eV and 25%, with differences under 50% off and 85% right in sign). Trends between faces are barely tested. No measured case had a halogen, a precursor or a large ligand, or was on Mo or a compound. In all 26 whole reactions that were checked against tabulated enthalpies (of metal halides, carbonyls and RuO₄), all four methods put the way from the gaseous precursor to the film too far uphill, by a mean 1.6 to 1.9 eV a molecule (47% to 57% of the mean size). Their spread doesn't show this error, and how it's shared among the steps is unknown."], "members": [{"member": "NiAl(100)", "rev-vdW-DF2": -0.52, "r²SCAN+rVV10": -0.32, "optB88-vdW": -0.62, "RPBE": -0.29}, {"member": "NiAl(110)", "rev-vdW-DF2": 0.37, "r²SCAN+rVV10": 0.33, "optB88-vdW": 0.4, "RPBE": 0.5}, {"member": "NiSi(010)", "rev-vdW-DF2": 0.45, "r²SCAN+rVV10": 0.52, "optB88-vdW": 0.45, "RPBE": 0.51}, {"member": "NiSi(111)", "rev-vdW-DF2": 0.82, "r²SCAN+rVV10": 0.88, "optB88-vdW": 0.83, "RPBE": 0.87}, {"member": "NiSi₂(111)", "rev-vdW-DF2": 1.06, "r²SCAN+rVV10": 1.3, "optB88-vdW": 1.0, "RPBE": 1.09}, {"member": "Ni₂Al₃(10-11)", "rev-vdW-DF2": -0.16, "r²SCAN+rVV10": 0.12, "optB88-vdW": -0.28, "RPBE": 0.01}, {"member": "δ-Ni₂Si(100)", "rev-vdW-DF2": 0.0, "r²SCAN+rVV10": 0.0, "optB88-vdW": 0.0, "RPBE": 0.0}], "agreement": {"margin": 0.05, "all methods but RPBE": {"on_each_member's_sign": {"agree": 5, "disagree": 1, "too_close_to_tell": 1}, "on_each_pair's_order": {"agree": 19, "disagree": 1, "too_close_to_tell": 1}}, "all methods": {"on_each_member's_sign": {"agree": 5, "disagree": 1, "too_close_to_tell": 1}, "on_each_pair's_order": {"agree": 19, "disagree": 1, "too_close_to_tell": 1}}, "r²SCAN+rVV10 against rev-vdW-DF2": {"on_each_member's_sign": {"agree": 5, "disagree": 1, "too_close_to_tell": 1}, "on_each_pair's_order": {"agree": 20, "disagree": 1}, "mean_difference": 0.116, "mean_absolute_difference_as_percent_of_the_mean_size": 26.3, "mean_absolute_difference_in_changes_between_members_as_percent_of_their_mean_size": 22.1}, "optB88-vdW against rev-vdW-DF2": {"on_each_member's_sign": {"agree": 6, "disagree": 0, "too_close_to_tell": 1}, "on_each_pair's_order": {"agree": 20, "disagree": 0, "too_close_to_tell": 1}, "mean_difference": -0.0343, "mean_absolute_difference_as_percent_of_the_mean_size": 9.5, "mean_absolute_difference_in_changes_between_members_as_percent_of_their_mean_size": 10.2}, "RPBE against rev-vdW-DF2": {"on_each_member's_sign": {"agree": 5, "disagree": 0, "too_close_to_tell": 2}, "on_each_pair's_order": {"agree": 19, "disagree": 0, "too_close_to_tell": 2}, "mean_difference": 0.0957, "mean_absolute_difference_as_percent_of_the_mean_size": 19.8, "mean_absolute_difference_in_changes_between_members_as_percent_of_their_mean_size": 14.7}}}, {"quantity": "the barrier, as the rise from the reactants to the highest of them, the top and the products, in eV", "methods_and_checks": ["Plane-wave PAW DFT. rev-vdW-DF2 made the structures and vibrations, from starts that learned potentials proposed, and r²SCAN+rVV10, optB88-vdW and RPBE are single points on those structures. optB88-vdW is close kin to rev-vdW-DF2, so their agreement shows little, and RPBE has no dispersion, so it binds large fragments too weakly. A star marks what is adsorbed. Each fragment is alone in its cell on a clean face, where a film that grows is crowded and rough. Energies are electronic, with no zero-point energy unless they say so. Against 15 barriers of small molecules on Ru, Rh, Ir and NiAl, derived from measurements (three are those of functionals that match molecular beams, one of them RPBE), the mean absolute error was 0.41 eV (46% of the mean size) in rev-vdW-DF2, 0.50 (55%) in r²SCAN+rVV10, 0.35 (39%) in optB88-vdW and 0.16 (18%) in RPBE. On average rev-vdW-DF2 put the 7 from the gas 0.56 eV (77%) too low, the 5 splittings on the surface 0.29 eV (31%) too low and the 3 recombinations 0.28 eV (22%) too high. In rev-vdW-DF2, 29 differences between them of over 0.2 eV (0.87 on average) were 58% off, and 86% had the right sign. So rev-vdW-DF2 missed our pass mark (0.2 eV and 25%, with differences under 50% off and 85% right in sign). RPBE met it. Trends between faces are barely tested. No measured case had a halogen, a precursor or a large ligand, or was on Mo or a silicide. In all 26 whole reactions that were checked against tabulated enthalpies (of metal halides, carbonyls and RuO₄), all four methods put the way from the gaseous precursor to the film too far uphill, by a mean 1.6 to 1.9 eV a molecule (47% to 57% of the mean size). Their spread doesn't show this error, and how it's shared among the steps is unknown."], "members": [{"member": "NiAl(100)", "note": "On the lowest proposed path DFT couldn't converge this step's saddle, so the barrier is only an estimate, which may be too high or too low.", "rev-vdW-DF2": 1.15, "r²SCAN+rVV10": 1.34, "optB88-vdW": 1.13, "RPBE": 1.18}, {"member": "NiAl(110)", "note": "The saddle's mode hardly changes the reacting Ni–F distance, so it's mainly another motion, such as a turn, a slide or an approach to the slab. ", "rev-vdW-DF2": 0.79, "r²SCAN+rVV10": 0.71, "optB88-vdW": 0.85, "RPBE": 1.04}, {"member": "NiSi(010)", "note": "On the lowest proposed path DFT found no saddle, and its start relaxed straight to the products. The top moves an atom of the slab by 0.78 Å, so it doesn't simply lie on the face as that was cut.", "r²SCAN+rVV10": 0.54, "optB88-vdW": 0.47, "RPBE": 0.51}, {"member": "NiSi(111)", "rev-vdW-DF2": 0.94, "r²SCAN+rVV10": 1.02, "optB88-vdW": 0.95, "RPBE": 1.04}, {"member": "NiSi₂(111)", "rev-vdW-DF2": 1.18, "r²SCAN+rVV10": 1.42, "optB88-vdW": 1.12, "RPBE": 1.09}, {"member": "Ni₂Al₃(10-11)", "rev-vdW-DF2": 0.94, "r²SCAN+rVV10": 1.12, "optB88-vdW": 0.9, "RPBE": 0.95}, {"member": "δ-Ni₂Si(100)", "note": "The Ni–P distance is already 3.00 Å in the minimum before this saddle, which is past what counts as a bond.", "rev-vdW-DF2": 0.66, "r²SCAN+rVV10": 0.66, "optB88-vdW": 0.73, "RPBE": 0.79}]}]}